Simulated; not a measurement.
{"formula": "SrFe2As2", "space_group": "I4/mmm", "property": "vacancy", "of": {"defect": "Fe vacancy", "charge": 0}, "method": {"name": "r²SCAN supercell, relaxed in a fixed cell", "program": "dft", "known_error": "In 25 pure metals the vacancy's energy was 0.3 eV from the measured one on average and up to 1.1 eV off; no alloy or metallic compound was checked, and of magnetic compounds only two oxides, whose O vacancies were 0.3 and 0.9 eV too high."}, "notes": ["It is in an antiferromagnetic supercell of 60 atoms that repeats every 11.0 Å.", "In the compound the chemical potential of Fe is at most its element's, and wherever it is lower, the vacancy costs less by as much.", "The remaining notes are on the crystal's structure and ground state.", "In square sheets of Fe in tetrahedra, r²SCAN gives moments that are too large, and often a gap. Real crystals with such sheets are mostly metals, with smaller moments or, as in FeSe and LiFeAs, no magnetic order.", "r²SCAN can give a metal moments that are too large, or that the real one lacks, and can choose the wrong order."], "caution": "The crystal's structure or ground state is in some doubt; see the notes after the results.", "values": {"formation_energy_with_its_atom_put_in_its_element_eV": 0.58, "the_same_with_no_atom_moved_eV": 0.66, "element_as": "ferromagnetic bcc Fe (space group Im-3m)", "change_of_net_moment_muB": 2.9}, "structure": {"cell": {"a": 3.973, "c": 12.663}, "sites": [["Sr", "2a", 0, 0, 0], ["Fe", "4d", 0, 0.5, 0.25], ["As", "4e", 0, 0, 0.3611]], "relaxed_in": "r²SCAN", "starting_structure": "a measured one from the Crystallography Open Database"}, "ground_state": {"method": "r²SCAN", "program": "dft", "energy_above_hull_meV_per_atom": 0, "magnetic_order": "antiferromagnetic"}, "notes_on_the_results": {"notes": ["Relaxing moves the nearest atoms: 4 As by 0.03 Å inwards; 4 Fe by under 0.01 Å on average.", "A learned potential (PET-OMat) gave DFT its first guess, and found no other low minimum by pushing the atoms around this vacancy.", "The remaining notes are on the crystal's structure and ground state.", "In its magnetic order, a distortion strains the crystal by up to 2.1%, which is averaged out in the structure that is given."]}, "run_times": {"this_property": ["The learned potential PET-OMat, relaxations of a supercell with a vacancy (59 atoms, 1 defect position): 32 s on 16 vCPUs (Intel Xeon).", "r²SCAN relaxation in a fixed cell, 2 runs (16 k-points, spin-polarised): 75 s (60 atoms, 3 steps) and 96 s (59 atoms, 4 steps) on 16 vCPUs (AMD EPYC).", "r²SCAN single point, 3 runs (spin-polarised): from 77 s (59 atoms, 16 k-points) to 5.0 min (59 atoms, 144 k-points) on 16 vCPUs, summing to 7.8 min.", "r²SCAN single point (10 atoms, 96 k-points, spin-polarised): 10 s on 4 vCPUs (AMD EPYC).", "Together these used 3.0 vCPU-hours.", "Its runs, timed or not, include those on the perfect crystal, but not any shared ones behind its element's energy."]}}